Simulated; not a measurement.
{"formula": "Tl2Ba(CO3)2", "space_group": "R-3m", "property": "refractive index and optical absorption", "method": {"name": "r²SCAN by independent particles, moved to HSE06's gap, without excitons, local fields, phonons or spin–orbit coupling", "program": "dft", "known_error": "In our tests on 54 crystals with direct gaps over 1.2 eV, it missed the refractive index measured below the gap by 3% on average, while Abbe numbers were about a quarter too high, and absorption near the edge was often only half the measured."}, "notes": ["Local fields, which are strong in a molecule or a molecular ion, would lower the index most along its bonds, and can halve the birefringence, though they hardly changed a carbonate's. If p, d or f levels of Tl form a band edge, spin–orbit coupling mixes them, which can brighten a weak or forbidden transition, though not one that parity forbids, and can shrink the spread between polarisations.", "The onsets share the error of HSE06's gap. In our tests on 56 compounds of Tl, Pb or Bi, HSE06 without spin–orbit coupling missed the measured gap by 0.5 eV on average, and was usually too wide.", "The remaining notes are on the crystal's structure and ground state.", "The gap in r²SCAN is typically 20 to 30% too narrow, by our tests.", "With spin–orbit coupling a gap in r²SCAN is usually too narrow, so it needn't be nearer the real one than the gap without."], "caution": "Some of these results are doubtful; see the notes after them.", "structure": {"cell": {"a": 5.644, "c": 20.55}, "sites": [["Tl", "6c", 0, 0, 0.2025], ["Ba", "3a", 0, 0, 0], ["C", "6c", 0, 0, 0.4193], ["O", "18h", 0.1319, 0.8681, 0.5809]], "relaxed_in": "r²SCAN", "starting_structure": "a calculated one from the Alexandria database"}, "values": {"refractive_index_at_long_wavelengths": 1.85, "electronic_permittivity": 3.42, "refractive_index_at_589_nm": 1.89, "refractive_index_at_589_nm_by_polarisation": {"across c": 1.95, "along c": 1.76}, "birefringence_at_long_wavelengths": 0.174, "birefringence_at_589_nm": 0.19, "abbe_number": 29, "onset_of_direct_absorption_at_1_per_μm_eV": 5.09, "onset_above_band_gap_eV": 0.52, "onset_of_direct_absorption_at_10_per_μm_eV": 5.3, "direct_absorption_at_589_nm_per_μm": 0, "efficiency_of_an_ideal_solar_cell_0.5_μm_thick_by_direct_absorption_percent": 0.0}, "ground_state": {"method": "r²SCAN", "program": "dft", "energy_above_hull_meV_per_atom": 52, "magnetic_order": "none"}, "notes_on_the_results": {"notes": ["Every transition is moved up by 1.15 eV, which makes the least direct gap 4.57 eV, as in HSE06. That is also its band gap.", "The transition across r²SCAN's least direct gap, at Γ, is forbidden or nearly so: its Kane energy 2|p|²/m is under 0.01 eV. The first transition at that point whose mean Kane energy is 1 eV or more lies 1.50 eV higher.", "Direct absorption that is under 1 per μm, but can still matter in a thick piece, begins at the least direct gap of 4.57 eV.", "Some polarisation reaches 1 per μm at 5.08 eV, and at 5.27 eV all of them do, a spread of 0.19 eV. By axis, it is first reached at 5.08 eV across c and 5.27 eV along c.", "Up to 12 eV, the mean ε₂, smoothed by 0.1 eV, has 5 peaks, of which the lowest in energy and the most prominent are 3.4 at 5.6 eV, 4.2 at 6.2 eV, 3.7 at 7.2 eV and 4.4 at 9.0 eV.", "Spin–orbit coupling, which is left out, narrows the least direct gap by 0.22 eV, and may move the onsets by as much."]}, "run_times": {"this_property": ["HSE06 single point with band energies (11 atoms, 36 k-points, bands at 3 k-points): 11 s on 16 vCPUs (Intel Xeon).", "r²SCAN single point with independent-particle optics (11 atoms, 108 k-points, 84 bands, k·p interpolation between the k-points): 47 s on 4 vCPUs (Intel Xeon).", "r²SCAN single point with independent-particle optics (11 atoms, 108 k-points, 1 k-point for the optics, 25 empty bands): 13 s on 4 vCPUs (Intel Xeon).", "Together these used 6.9 vCPU-minutes."]}}